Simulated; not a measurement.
{"formula": "NaCa2Si3O8(OH)", "space_group": "P-1", "property": "elastic stiffness", "method": {"name": "r²SCAN, from the stresses under strains of about 1% with the atoms relaxed, at 0 K", "program": "dft", "known_error": "In our tests of r²SCAN on semiconductors and insulators without moments, the bulk modulus was typically 6% from the measured one (167 crystals), and the shear modulus 4%, mostly too high (57)."}, "notes": ["The constants are the independent ones, in Voigt's notation, with x along a and y in the plane of a and b.", "The first three moduli are a polycrystal's, as Hill's means of Reuss's and Voigt's bounds, and they give the sound speeds and the Debye temperature. The hydrostatic bulk modulus is a single crystal's, in the limit of zero pressure. The minimum conductivity is Cahill's estimate of what vibrations alone would carry in the same solid fully disordered, at high temperature, and isn't the crystal's.", "An elastically stable crystal can still have unstable vibrations.", "The remaining notes are on the crystal's structure and ground state.", "The gap in r²SCAN is typically 20 to 30% too narrow, by our tests."], "structure": {"cell": {"a": 7.027, "b": 7.033, "c": 7.971, "alpha": 102.44, "beta": 95.27, "gamma": 90.71}, "sites": [["Na", "2i", 0.1579, 0.2444, 0.4459], ["Ca", "2i", 0.3572, 0.9049, 0.1441], ["Ca", "2i", 0.3588, 0.4159, 0.1528], ["H", "2i", 0.032, 0.1354, 0.1639], ["Si", "2i", 0.1536, 0.5466, 0.784], ["Si", "2i", 0.1637, 0.0989, 0.7797], ["Si", "2i", 0.3552, 0.7645, 0.5486], ["O", "2i", 0.0405, 0.9946, 0.1858], ["O", "2i", 0.0431, 0.3464, 0.1808], ["O", "2i", 0.1137, 0.3085, 0.7346], ["O", "2i", 0.2256, 0.5895, 0.6022], ["O", "2i", 0.2263, 0.9644, 0.5986], ["O", "2i", 0.3224, 0.6038, 0.9388], ["O", "2i", 0.3267, 0.1125, 0.936], ["O", "2i", 0.3746, 0.7132, 0.3458], ["O", "2i", 0.4461, 0.2028, 0.3296]], "relaxed_in": "r²SCAN", "starting_structure": "a measured one from the Crystallography Open Database"}, "values": {"bulk_modulus_GPa": 92.6, "shear_modulus_GPa": 50.0, "young_modulus_GPa": 127, "poisson_ratio": 0.27, "elastically_stable": true, "elastic_constants_GPa": {"C11": 176, "C12": 40.3, "C13": 40.2, "C22": 235, "C23": 59.8, "C33": 156, "C44": 67.6, "C55": 27.5, "C66": 34.6, "C14": -0.5, "C15": -0.7, "C16": -4.6, "C24": -1.4, "C25": -4.3, "C26": 0.4, "C34": -1.2, "C35": -2.8, "C36": -0.4, "C45": 0.1, "C46": -2.6, "C56": 0.8}, "density_g_per_cm3": 2.88, "hydrostatic_bulk_modulus_GPa": 90.9, "bulk_modulus_bounds_GPa": [90.9, 94.2], "shear_modulus_bounds_GPa": [45.5, 54.4], "universal_anisotropy_index": 1.0, "bulk_over_shear_modulus": 1.85, "young_moduli_along_x_y_z_GPa": [162, 208, 135], "linear_compressibilities_along_x_y_z_per_TPa": [4.12, 2.43, 4.44], "longitudinal_sound_speed_km_per_s": 7.43, "transverse_sound_speed_km_per_s": 4.16, "mean_sound_speed_km_per_s": 4.63, "debye_temperature_K": 603, "minimum_lattice_thermal_conductivity_W_per_m_K": 1.7}, "measured": ["Measured: density 2.88 g/cm³ (pectolite).", "Measured: density 2.876 g/cm³ (pectolite, X-ray)."], "ground_state": {"method": "r²SCAN", "program": "dft", "energy_above_hull_meV_per_atom": 0, "magnetic_order": "none"}, "run_times": {"this_property": ["r²SCAN relaxation in a fixed cell for the elastic constants, 13 runs (32 atoms, 48 k-points): from 11 s (2 steps) to 71 s (7 steps) on 16 vCPUs (AMD EPYC), summing to 7.4 min."]}}